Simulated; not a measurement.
{"material": "LaRu₂ on c-BN(110)", "family": "contacts to nitride semiconductors", "design": {"semiconductor": "c-BN", "face": "(110)", "contact": "LaRu2"}, "name": "LaRu₂ on c-BN(110)", "semiconductor": "c-BN", "semiconductor_face": "(110)", "contact": "LaRu2", "contact_structure": "relaxed from COD 1523459", "contact_space_group": "Fd-3m", "spin": "none, so any magnetic order is left out", "terminating_element": null, "segregated_element": null, "method": "Periodic cells of alternating semiconductor and contact, each with two interfaces and its own orientation of the contact, which takes the strain. The learned potential PET-MAD chose each cell's endings and arrangement. Our DFT code then relaxed all but the semiconductor's middle in r²SCAN (PAW, 480 eV). A barrier joins r²SCAN's Fermi level to the bulk's HSE06 band edges through the electrostatic potential in that middle, with spin–orbit coupling in the valence edge. It and the interface energy are means of the cell's two interfaces. The interface energy is against the bulk semiconductor and the strained contact, whose strain energy is the learned potential's, at the chemical potentials given, which are in the middle of any range that is left free, and against the pure element for any added atoms. That with no reservoir has each cell at the potentials that favour it least, of those that the two crystals allow. A relaxation has settled once its forces are under 0.12 eV/Å and the next step promises under 0.03 eV, or once they are under 0.35 eV/Å and two steps have gained under 0.03 eV.", "check_against_measurements": {"summary": "This method failed its comparison with measurements on such contacts. Against published electron barriers of 13 contacts on GaN and AlN, it was 1.16 eV off (root mean square), though studies of n-type and p-type layers differ by more than that among themselves. Within one study, the difference between two contacts was 1.00 eV off, which is worse than the 0.42 eV of predicting none. AlGaN₂, BN, most compounds and interface energies are unchecked. That comparison came before the search was made to favour stoichiometric faces, and a rerun of most of its cases was still worse than predicting none. The calculated gaps of GaN and AlN are 3.15 and 5.61 eV, against a measured 3.43 (Liu et al., MRS Proceedings) and 6.02 (Physical Review B 82, 075208, 2010). So these values are this method's, and aren't known to be a real contact's.", "properties": {}}, "notes": ["every interface is clean and at 0 K; the search lets the outer 3 to 4 Å of each crystal mix, which for a reactive metal can take up most or all of the contact, as that may be only 11 Å thick", "the search is short and can miss the lowest arrangement, and the barriers have no image lowering or band bending", "the k-mesh is shifted to leave out the zone's centre, so states at a band's very edge aren't sampled; a negative barrier means that the Fermi level lies in the band, and its size is rough", "VASP supplied the band edges' small steps from the k-mesh to the true extrema, and the spin–orbit shift", "in choosing the cells, any more or less N than a stoichiometric face has was priced at whichever end of the semiconductor's range of chemical potentials favours it least"], "caution": "Some of these results are doubtful; see the notes after them.", "electron_barrier_eV": 2.14, "hole_barrier_eV": 3.64, "hse06_band_gap_eV": 5.78, "interface_energy_J_per_m2": 2.86, "interface_energy_with_no_reservoir_J_per_m2": 2.94, "values_are": "means over the cells", "cells_without_a_result": 0, "barrier_standard_error_eV": 0.19, "barrier_standard_error_is": "from the 0.27 eV by which such a contact's cells usually scatter", "chemical_potentials_against_the_elements_eV": {"B": -1.32, "N": -1.32, "La": -0.15, "Ru": -0.08}, "cells": [{"contact_face": "(100)", "contact_strains_percent": [-0.1, -5.8], "area_angstrom2": 55.4, "formula": "B90La15N90Ru22", "electron_barrier_eV": 2.07, "hole_barrier_eV": 3.71, "interface_energy_J_per_m2": 2.8, "k_mesh": [6, 4, 1], "largest_force_eV_per_angstrom": 0.17, "relaxation_settled": false, "thickest_mixed_layer_angstrom": 0.0, "contact_atoms": 37, "contact_atoms_over_3.6_angstrom_from_the_semiconductors": 28, "structure_from_the_learned_potential": {"lattice_angstrom": [[5.11, 0.0, 0.0], [0.0, 10.84, 0.0], [2.521, 2.727, 34.285]], "species": ["Ru", "Ru", "Ru", "Ru", "La", "La", "Ru", "Ru", "Ru", "Ru", "La", "La", "La", "La", "N", "N", "N", "N", "N", "N", "B", "B", "B", "B", "B", "B", "N", "N", "N", "N", "N", "N", "B", "B", "B", "B", "B", "B", "N", "N", "N", "N", "N", "N", "B", "B", "B", "B", "B", "B", "N", "B", "N", "N", "N", "B", "N", "B", "N", "B", "B", "B", "N", "N", "N", "N", "N", "N", "B", "B", "B", "B", "B", "B", "N", "N", "N", "N", "N", "N", "B", "B", "B", "B", "B", "B", "N", "N", "N", "N", "N", "N", "B", "B", "B", "B", "B", "B", "N", "N", "N", "N", "N", "N", "B", "B", "B", "B", "B", "B", "N", "N", "N", "N", "N", "N", "B", "B", "B", "B", "B", "B", "N", "N", "N", "N", "N", "N", "B", "B", "B", "B", "B", "B", "N", "N", "N", "N", "N", "N", "B", "B", "B", "B", "B", "B", "B", "B", "N", "N", "B", "N", "B", "B", "B", "N", "N", "N", "B", "B", "B", "B", "N", "N", "N", "B", "N", "N", "N", "B", "B", "B", "N", "N", "N", "B", "B", "N", "B", "B", "N", "N", "B", "B", "B", "B", "N", "B", "N", "B", "N", "N", "N", "N", "Ru", "Ru", "La", "La", "La", "Ru", "Ru", "Ru", "Ru", "La", "La", "Ru", "Ru", "Ru", "Ru", "La", "La", "Ru", "Ru", "Ru", "Ru", "La", "La"], "cartesian_positions_angstrom": [[5.15, 1.396, -16.069], [2.604, 1.471, -16.031], [5.144, 6.85, -15.867], [2.575, 6.756, -15.82], [1.427, 9.449, -15.043], [1.157, 4.219, -14.861], [3.966, 0.035, -14.198], [3.736, 2.678, -13.857], [4.036, 8.152, -13.929], [3.658, 5.57, -13.706], [1.314, 1.422, -13.121], [1.286, 6.864, -12.416], [3.86, 9.8, -12.006], [3.81, 4.058, -11.753], [5.098, 2.602, -9.634], [2.544, 6.214, -9.649], [2.56, 2.604, -9.638], [5.117, 6.206, -9.642], [5.094, 9.844, -9.575], [2.557, 9.845, -9.58], [1.276, 1.954, -9.353], [1.279, 5.535, -9.37], [3.828, 5.556, -9.362], [3.828, 1.943, -9.322], [1.272, 9.174, -9.351], [3.824, 9.16, -9.296], [1.281, 0.862, -8.332], [1.282, 8.07, -8.349], [3.832, 4.46, -8.339], [1.278, 4.456, -8.339], [3.835, 0.851, -8.322], [3.833, 8.059, -8.331], [0.004, 7.196, -8.312], [2.555, 7.191, -8.312], [0.006, -0.016, -8.289], [5.109, 3.584, -8.291], [2.555, -0.02, -8.289], [2.555, 3.582, -8.292], [5.116, 6.304, -7.04], [2.555, 6.303, -7.038], [5.115, 2.696, -7.026], [5.115, 9.919, -7.026], [2.557, 2.694, -7.026], [2.555, 9.918, -7.021], [1.28, 1.801, -6.975], [1.28, 9.023, -6.982], [3.836, 5.414, -6.984], [1.28, 5.409, -6.984], [3.837, 1.803, -6.973], [3.836, 9.03, -6.968], [1.279, 8.111, -5.749], [2.558, 7.218, -5.732], [3.835, 0.887, -5.742], [1.281, 0.885, -5.743], [1.283, 4.508, -5.746], [5.11, 7.22, -5.734], [3.835, 4.504, -5.744], [2.557, 3.611, -5.729], [3.832, 8.117, -5.743], [0.007, 3.613, -5.728], [2.559, -0.009, -5.727], [5.114, -0.01, -5.729], [2.558, 6.314, -4.478], [2.555, 2.702, -4.478], [0.0, 2.703, -4.478], [5.11, 6.314, -4.48], [2.556, 9.928, -4.474], [5.108, 9.924, -4.475], [1.28, 5.417, -4.452], [3.834, 1.804, -4.452], [3.834, 5.415, -4.451], [1.279, 1.805, -4.454], [1.28, 9.028, -4.455], [3.831, 9.027, -4.448], [3.832, 4.517, -3.194], [3.832, 8.13, -3.194], [3.832, 0.903, -3.194], [1.278, 4.517, -3.194], [1.278, 8.13, -3.194], [1.278, 0.903, -3.194], [0.0, 7.227, -3.194], [0.0, 0.0, -3.194], [0.0, 3.613, -3.194], [2.555, 7.227, -3.194], [2.555, 0.0, -3.194], [2.555, 3.613, -3.194], [0.0, 6.323, -1.916], [0.0, 9.936, -1.916], [0.0, 2.71, -1.916], [2.555, 6.323, -1.916], [2.555, 9.936, -1.916], [2.555, 2.71, -1.916], [1.278, 9.033, -1.916], [1.278, 1.807, -1.916], [1.278, 5.42, -1.916], [3.832, 9.033, -1.916], [3.832, 1.807, -1.916], [3.832, 5.42, -1.916], [1.278, 8.13, -0.639], [1.278, 0.903, -0.639], [1.278, 4.517, -0.639], [3.832, 8.13, -0.639], [3.832, 0.903, -0.639], [3.832, 4.517, -0.639], [2.555, 0.0, -0.639], [2.555, 3.613, -0.639], [2.555, 7.227, -0.639], [5.11, 0.0, -0.639], [5.11, 3.613, -0.639], [5.11, 7.227, -0.639], [2.555, 9.936, 0.639], [2.555, 2.71, 0.639], [2.555, 6.323, 0.639], [0.0, 9.936, 0.639], [0.0, 2.71, 0.639], [0.0, 6.323, 0.639], [3.832, 1.807, 0.639], [3.832, 5.42, 0.639], [3.832, 9.033, 0.639], [1.278, 1.807, 0.639], [1.278, 5.42, 0.639], [1.278, 9.033, 0.639], [3.832, 0.903, 1.916], [3.832, 4.517, 1.916], [3.832, 8.13, 1.916], [1.278, 0.903, 1.916], [1.278, 4.517, 1.916], [1.278, 8.13, 1.916], [0.0, 3.613, 1.916], [0.0, 7.227, 1.916], [0.0, 0.0, 1.916], [2.555, 3.613, 1.916], [2.555, 7.227, 1.916], [2.555, 0.0, 1.916], [0.0, 2.71, 3.194], [0.0, 6.323, 3.194], [0.0, 9.936, 3.194], [2.555, 2.71, 3.194], [2.555, 6.323, 3.194], [2.555, 9.936, 3.194], [1.278, 5.42, 3.194], [1.278, 9.033, 3.194], [1.278, 1.807, 3.194], [3.832, 5.42, 3.194], [3.832, 9.033, 3.194], [3.832, 1.807, 3.194], [5.111, 3.616, 4.443], [2.557, 3.621, 4.445], [3.836, 4.512, 4.468], [1.276, 0.889, 4.473], [2.555, 7.231, 4.46], [1.275, 4.514, 4.475], [2.555, -0.015, 4.463], [0.001, 7.227, 4.459], [5.109, -0.019, 4.468], [3.832, 0.889, 4.471], [1.275, 8.125, 4.491], [3.834, 8.122, 4.484], [3.838, 5.418, 5.7], [1.276, 1.803, 5.693], [3.83, 1.802, 5.69], [1.285, 5.425, 5.71], [5.107, 2.698, 5.732], [2.554, 2.697, 5.73], [5.114, 6.313, 5.764], [1.272, 9.019, 5.757], [2.564, 6.314, 5.762], [2.549, 9.918, 5.759], [5.104, 9.917, 5.769], [3.828, 9.016, 5.752], [5.108, 3.597, 6.985], [2.553, 3.592, 6.984], [3.83, 4.45, 7.032], [1.274, 0.888, 7.022], [1.277, 4.456, 7.042], [5.108, 0.0, 7.039], [2.555, 0.01, 7.027], [3.833, 0.894, 7.019], [-0.002, 7.228, 7.054], [2.562, 7.227, 7.06], [1.277, 8.084, 7.116], [3.837, 8.087, 7.097], [3.83, 5.518, 8.052], [1.272, 1.936, 8.048], [3.827, 1.964, 8.037], [1.279, 5.556, 8.053], [2.553, 9.942, 8.23], [1.281, 9.167, 8.244], [5.105, 9.933, 8.266], [3.815, 9.141, 8.269], [2.57, 6.179, 8.358], [2.541, 2.612, 8.356], [5.095, 6.184, 8.351], [0.002, 2.612, 8.348], [2.629, 9.41, 10.26], [0.053, 9.758, 10.342], [1.236, 4.146, 10.344], [3.886, 7.006, 10.692], [3.683, 1.366, 11.02], [1.322, 8.203, 12.096], [1.079, 0.101, 12.212], [1.277, 5.648, 12.29], [1.304, 2.711, 12.311], [3.848, 4.201, 13.274], [3.741, 9.47, 13.256], [-0.044, 6.867, 14.239], [-0.061, 1.34, 14.171], [2.568, 6.868, 14.245], [2.618, 1.42, 14.246], [1.208, 9.519, 15.289], [1.257, 4.15, 15.292], [3.775, 8.21, 16.372], [3.784, 2.787, 16.291], [3.821, 5.568, 16.319], [3.797, 0.045, 16.313], [1.208, 6.892, 17.33], [1.28, 1.362, 17.189]]}, "structure_relaxed_in_r2scan": {"lattice_angstrom": [[5.11, 0.0, 0.0], [0.0, 10.84, 0.0], [2.567, 2.819, 34.092]], "species": ["Ru", "Ru", "Ru", "Ru", "La", "La", "Ru", "Ru", "Ru", "Ru", "La", "La", "La", "La", "N", "N", "N", "N", "N", "N", "B", "B", "B", "B", "B", "B", "N", "N", "N", "N", "N", "N", "B", "B", "B", "B", "B", "B", "N", "N", "N", "N", "N", "N", "B", "B", "B", "B", "B", "B", "N", "B", "N", "N", "N", "B", "N", "B", "N", "B", "B", "B", "N", "N", "N", "N", "N", "N", "B", "B", "B", "B", "B", "B", "N", "N", "N", "N", "N", "N", "B", "B", "B", "B", "B", "B", "N", "N", "N", "N", "N", "N", "B", "B", "B", "B", "B", "B", "N", "N", "N", "N", "N", "N", "B", "B", "B", "B", "B", "B", "N", "N", "N", "N", "N", "N", "B", "B", "B", "B", "B", "B", "N", "N", "N", "N", "N", "N", "B", "B", "B", "B", "B", "B", "N", "N", "N", "N", "N", "N", "B", "B", "B", "B", "B", "B", "B", "B", "N", "N", "B", "N", "B", "B", "B", "N", "N", "N", "B", "B", "B", "B", "N", "N", "N", "B", "N", "N", "N", "B", "B", "B", "N", "N", "N", "B", "B", "N", "B", "B", "N", "N", "B", "B", "B", "B", "N", "B", "N", "B", "N", "N", "N", "N", "Ru", "Ru", "La", "La", "La", "Ru", "Ru", "Ru", "Ru", "La", "La", "Ru", "Ru", "Ru", "Ru", "La", "La", "Ru", "Ru", "Ru", "Ru", "La", "La"], "cartesian_positions_angstrom": [[5.093, 1.377, -15.793], [2.531, 1.378, -15.789], [5.095, 6.725, -15.677], [2.524, 6.729, -15.651], [1.297, 9.41, -14.89], [1.155, 4.125, -14.645], [3.854, -0.022, -13.973], [3.694, 2.58, -13.63], [3.857, 8.109, -13.79], [3.679, 5.504, -13.571], [1.289, 1.368, -12.646], [1.249, 6.835, -12.152], [3.854, 9.522, -11.862], [3.773, 4.11, -11.643], [5.1, 2.629, -9.591], [2.546, 6.271, -9.611], [2.562, 2.629, -9.589], [5.121, 6.276, -9.606], [5.094, 9.941, -9.553], [2.572, 9.943, -9.557], [1.276, 1.97, -9.333], [1.278, 5.551, -9.438], [3.834, 5.58, -9.429], [3.832, 1.947, -9.326], [1.278, 9.151, -9.614], [3.832, 9.247, -9.295], [1.277, 0.896, -8.298], [1.279, 8.131, -8.353], [3.833, 4.503, -8.319], [1.277, 4.491, -8.333], [3.832, 0.894, -8.285], [3.832, 8.119, -8.317], [0.016, 7.246, -8.366], [2.54, 7.244, -8.366], [0.001, -0.0, -8.32], [5.109, 3.622, -8.325], [2.554, -0.0, -8.321], [2.556, 3.623, -8.323], [5.112, 6.324, -7.039], [2.553, 6.324, -7.039], [5.11, 2.714, -7.015], [5.112, 9.934, -7.015], [2.555, 2.714, -7.015], [2.553, 9.934, -7.016], [1.277, 1.813, -6.991], [1.278, 9.026, -7.046], [3.833, 5.431, -7.02], [1.277, 5.429, -7.022], [3.833, 1.812, -6.99], [3.833, 9.034, -6.999], [1.277, 8.121, -5.758], [2.553, 7.222, -5.756], [3.832, 0.901, -5.738], [1.278, 0.901, -5.738], [1.278, 4.521, -5.748], [5.112, 7.221, -5.757], [3.832, 4.52, -5.747], [2.554, 3.62, -5.744], [3.833, 8.124, -5.744], [0.001, 3.621, -5.744], [2.554, -0.009, -5.745], [5.111, -0.008, -5.744], [2.555, 6.323, -4.471], [2.555, 2.712, -4.469], [-0.0, 2.713, -4.469], [5.11, 6.323, -4.471], [2.553, 9.934, -4.467], [5.112, 9.933, -4.467], [1.277, 5.424, -4.468], [3.833, 1.808, -4.465], [3.833, 5.422, -4.47], [1.278, 1.809, -4.465], [1.278, 9.027, -4.476], [3.832, 9.032, -4.468], [3.832, 4.517, -3.194], [3.832, 8.13, -3.194], [3.832, 0.903, -3.194], [1.278, 4.517, -3.194], [1.278, 8.13, -3.194], [1.278, 0.903, -3.194], [0.0, 7.227, -3.194], [0.0, 0.0, -3.194], [0.0, 3.613, -3.194], [2.555, 7.227, -3.194], [2.555, 0.0, -3.194], [2.555, 3.613, -3.194], [0.0, 6.323, -1.916], [0.0, 9.936, -1.916], [0.0, 2.71, -1.916], [2.555, 6.323, -1.916], [2.555, 9.936, -1.916], [2.555, 2.71, -1.916], [1.278, 9.033, -1.916], [1.278, 1.807, -1.916], [1.278, 5.42, -1.916], [3.832, 9.033, -1.916], [3.832, 1.807, -1.916], [3.832, 5.42, -1.916], [1.278, 8.13, -0.639], [1.278, 0.903, -0.639], [1.278, 4.517, -0.639], [3.832, 8.13, -0.639], [3.832, 0.903, -0.639], [3.832, 4.517, -0.639], [2.555, 0.0, -0.639], [2.555, 3.613, -0.639], [2.555, 7.227, -0.639], [5.11, 0.0, -0.639], [5.11, 3.613, -0.639], [5.11, 7.227, -0.639], [2.555, 9.936, 0.639], [2.555, 2.71, 0.639], [2.555, 6.323, 0.639], [0.0, 9.936, 0.639], [0.0, 2.71, 0.639], [0.0, 6.323, 0.639], [3.832, 1.807, 0.639], [3.832, 5.42, 0.639], [3.832, 9.033, 0.639], [1.278, 1.807, 0.639], [1.278, 5.42, 0.639], [1.278, 9.033, 0.639], [3.832, 0.903, 1.916], [3.832, 4.517, 1.916], [3.832, 8.13, 1.916], [1.278, 0.903, 1.916], [1.278, 4.517, 1.916], [1.278, 8.13, 1.916], [0.0, 3.613, 1.916], [0.0, 7.227, 1.916], [0.0, 0.0, 1.916], [2.555, 3.613, 1.916], [2.555, 7.227, 1.916], [2.555, 0.0, 1.916], [0.0, 2.71, 3.194], [0.0, 6.323, 3.194], [0.0, 9.936, 3.194], [2.555, 2.71, 3.194], [2.555, 6.323, 3.194], [2.555, 9.936, 3.194], [1.278, 5.42, 3.194], [1.278, 9.033, 3.194], [1.278, 1.807, 3.194], [3.832, 5.42, 3.194], [3.832, 9.033, 3.194], [3.832, 1.807, 3.194], [5.111, 3.621, 4.46], [2.555, 3.621, 4.461], [3.833, 4.52, 4.468], [1.276, 0.899, 4.465], [2.555, 7.229, 4.482], [1.278, 4.52, 4.463], [2.554, -0.012, 4.473], [-0.001, 7.23, 4.481], [5.111, -0.014, 4.475], [3.833, 0.897, 4.462], [1.278, 8.129, 4.485], [3.831, 8.13, 4.482], [3.832, 5.43, 5.736], [1.277, 1.814, 5.711], [3.834, 1.815, 5.704], [1.28, 5.429, 5.732], [5.111, 2.714, 5.725], [2.555, 2.713, 5.729], [5.111, 6.321, 5.753], [1.279, 9.029, 5.778], [2.556, 6.323, 5.758], [2.555, 9.938, 5.751], [5.109, 9.934, 5.757], [3.83, 9.028, 5.773], [5.114, 3.615, 7.025], [2.552, 3.615, 7.026], [3.833, 4.474, 7.033], [1.276, 0.909, 7.008], [1.277, 4.491, 7.02], [5.109, 0.017, 7.042], [2.557, 0.031, 7.039], [3.836, 0.919, 7.002], [-0.001, 7.236, 7.095], [2.559, 7.236, 7.101], [1.28, 8.112, 7.098], [3.834, 8.113, 7.082], [3.831, 5.524, 8.118], [1.275, 1.952, 8.058], [3.838, 1.978, 8.039], [1.277, 5.556, 8.126], [2.559, 9.971, 8.219], [1.29, 9.177, 8.275], [5.11, 9.956, 8.241], [3.81, 9.163, 8.271], [2.57, 6.226, 8.322], [2.55, 2.632, 8.322], [5.094, 6.24, 8.318], [0.008, 2.642, 8.311], [2.613, 9.365, 10.239], [0.054, 9.855, 10.316], [1.265, 4.231, 10.32], [3.897, 6.984, 10.689], [3.667, 1.439, 11.044], [1.326, 8.277, 12.104], [1.089, 0.166, 12.175], [1.259, 5.691, 12.236], [1.256, 2.788, 12.298], [3.81, 4.223, 13.292], [3.759, 9.528, 13.3], [-0.048, 6.873, 14.224], [-0.014, 1.402, 14.233], [2.527, 6.879, 14.222], [2.559, 1.412, 14.242], [1.208, 9.523, 15.315], [1.252, 4.179, 15.291], [3.756, 8.197, 16.389], [3.813, 2.822, 16.26], [3.78, 5.597, 16.329], [3.778, 0.058, 16.28], [1.191, 6.883, 17.369], [1.276, 1.409, 17.22]]}}, {"contact_face": "(100)", "contact_strains_percent": [-0.1, -5.8], "area_angstrom2": 55.4, "formula": "B84La16N84Ru26", "electron_barrier_eV": 2.22, "hole_barrier_eV": 3.57, "interface_energy_J_per_m2": 2.92, "rough_electron_barriers_at_the_semiconductors_upper_and_lower_faces_from_the_field_in_its_middle_eV": [2.5, 1.93], "k_mesh": [4, 4, 1], "largest_force_eV_per_angstrom": 0.276, "relaxation_settled": false, "thickest_mixed_layer_angstrom": 0.0, "contact_atoms": 42, "contact_atoms_over_3.6_angstrom_from_the_semiconductors": 33, "structure_from_the_learned_potential": {"lattice_angstrom": [[0.0, 7.227, 0.0], [-7.665, 0.0, 0.0], [0.783, -1.537, 34.626]], "species": ["Ru", "Ru", "Ru", "Ru", "La", "La", "Ru", "Ru", "Ru", "Ru", "La", "La", "La", "La", "N", "N", "N", "N", "N", "N", "B", "B", "B", "B", "B", "B", "N", "N", "N", "N", "N", "N", "B", "B", "B", "B", "B", "B", "N", "N", "N", "N", "N", "N", "B", "B", "B", "B", "B", "B", "N", "N", "N", "N", "N", "N", "B", "B", "B", "B", "B", "B", "N", "N", "N", "N", "N", "N", "B", "B", "B", "B", "B", "B", "N", "N", "N", "N", "N", "N", "B", "B", "B", "B", "B", "B", "N", "N", "N", "N", "N", "N", "B", "B", "B", "B", "B", "B", "N", "N", "N", "N", "N", "N", "B", "B", "B", "B", "B", "B", "N", "N", "N", "N", "N", "N", "B", "B", "B", "B", "B", "B", "N", "N", "N", "N", "N", "N", "B", "B", "B", "B", "B", "B", "B", "B", "B", "B", "B", "N", "N", "N", "N", "N", "B", "N", "B", "B", "B", "N", "N", "N", "B", "B", "N", "B", "N", "N", "B", "B", "B", "B", "N", "N", "N", "B", "B", "N", "N", "N", "B", "B", "B", "B", "N", "N", "B", "N", "B", "N", "N", "N", "Ru", "Ru", "La", "La", "Ru", "Ru", "Ru", "Ru", "La", "La", "Ru", "Ru", "Ru", "Ru", "La", "La", "Ru", "Ru", "Ru", "Ru", "La", "La", "Ru", "Ru", "Ru", "Ru", "La", "La"], "cartesian_positions_angstrom": [[-5.7, 4.584, -14.754], [-3.804, 2.836, -14.743], [-1.798, 0.961, -14.706], [-7.563, 6.337, -14.707], [-4.579, 0.024, -13.825], [-1.087, 3.657, -13.631], [-5.832, 2.828, -12.827], [-7.215, 0.662, -12.702], [-3.774, 4.637, -12.633], [-1.923, 6.899, -12.542], [-6.373, 5.228, -11.453], [-3.821, 2.249, -11.237], [-0.033, 1.642, -10.603], [-2.578, 5.818, -10.528], [-6.383, 4.402, -8.375], [-3.82, 4.392, -8.369], [-3.834, 0.794, -8.364], [-1.283, 4.404, -8.342], [-6.397, 0.778, -8.339], [-1.264, 0.775, -8.326], [-7.662, 3.744, -8.078], [-5.106, 3.741, -8.094], [-2.55, 3.725, -8.071], [-5.106, 0.123, -8.08], [-2.557, 0.125, -8.068], [-7.661, 0.099, -8.04], [-7.66, 2.646, -7.059], [-5.111, 6.253, -7.07], [-5.11, 2.654, -7.069], [-2.554, 6.254, -7.062], [-2.554, 2.638, -7.063], [-7.66, 6.242, -7.052], [-6.384, 5.377, -7.034], [-3.837, 1.774, -7.024], [-1.277, 5.375, -7.01], [-6.382, 1.772, -7.016], [-3.832, 5.38, -7.022], [-1.274, 1.767, -7.005], [-6.387, 4.488, -5.764], [-3.831, 0.871, -5.757], [-6.387, 0.876, -5.755], [-1.277, 4.487, -5.751], [-3.83, 4.491, -5.759], [-1.275, 0.872, -5.75], [-2.552, -0.019, -5.709], [-5.11, 3.601, -5.708], [-5.111, -0.017, -5.711], [-7.664, 3.602, -5.704], [-2.552, 3.597, -5.706], [-7.662, -0.02, -5.703], [-2.554, 6.309, -4.476], [-7.665, 2.698, -4.476], [-2.558, 2.696, -4.477], [-7.663, 6.31, -4.474], [-5.112, 6.305, -4.478], [-5.109, 2.696, -4.477], [-3.834, 1.798, -4.456], [-3.832, 5.413, -4.453], [-1.274, 5.412, -4.452], [-6.389, 5.408, -4.456], [-6.388, 1.801, -4.453], [-1.276, 1.8, -4.454], [-1.278, 4.517, -3.194], [-1.278, 0.903, -3.194], [-6.387, 4.517, -3.194], [-6.387, 0.903, -3.194], [-3.832, 4.517, -3.194], [-3.832, 0.903, -3.194], [0.0, 0.0, -3.194], [0.0, 3.613, -3.194], [-5.11, 0.0, -3.194], [-5.11, 3.613, -3.194], [-2.555, 0.0, -3.194], [-2.555, 3.613, -3.194], [0.0, 6.323, -1.916], [0.0, 2.71, -1.916], [-5.11, 6.323, -1.916], [-5.11, 2.71, -1.916], [-2.555, 6.323, -1.916], [-2.555, 2.71, -1.916], [-6.387, 1.807, -1.916], [-6.387, 5.42, -1.916], [-3.832, 1.807, -1.916], [-3.832, 5.42, -1.916], [-1.278, 1.807, -1.916], [-1.278, 5.42, -1.916], [-6.387, 0.903, -0.639], [-6.387, 4.517, -0.639], [-3.832, 0.903, -0.639], [-3.832, 4.517, -0.639], [-1.278, 0.903, -0.639], [-1.278, 4.517, -0.639], [-5.11, 3.613, -0.639], [-5.11, 7.227, -0.639], [-2.555, 3.613, -0.639], [-2.555, 7.227, -0.639], [0.0, 3.613, -0.639], [0.0, 7.227, -0.639], [-5.11, 2.71, 0.639], [-5.11, 6.323, 0.639], [-2.555, 2.71, 0.639], [-2.555, 6.323, 0.639], [-7.665, 2.71, 0.639], [-7.665, 6.323, 0.639], [-3.832, 5.42, 0.639], [-3.832, 1.807, 0.639], [-1.278, 5.42, 0.639], [-1.278, 1.807, 0.639], [-6.387, 5.42, 0.639], [-6.387, 1.807, 0.639], [-3.832, 4.517, 1.916], [-3.832, 0.903, 1.916], [-1.278, 4.517, 1.916], [-1.278, 0.903, 1.916], [-6.387, 4.517, 1.916], [-6.387, 0.903, 1.916], [-2.555, 0.0, 1.916], [-2.555, 3.613, 1.916], [0.0, 0.0, 1.916], [0.0, 3.613, 1.916], [-5.11, 0.0, 1.916], [-5.11, 3.613, 1.916], [-2.555, 6.323, 3.194], [-2.555, 2.71, 3.194], [0.0, 6.323, 3.194], [0.0, 2.71, 3.194], [-5.11, 6.323, 3.194], [-5.11, 2.71, 3.194], [-1.278, 1.807, 3.194], [-1.278, 5.42, 3.194], [-6.387, 1.807, 3.194], [-6.387, 5.42, 3.194], [-3.832, 1.807, 3.194], [-3.832, 5.42, 3.194], [-5.11, 3.611, 4.454], [0.002, -0.001, 4.459], [-7.666, 3.612, 4.461], [-2.553, 3.612, 4.457], [-2.552, -0.005, 4.464], [-3.835, 4.51, 4.47], [-6.388, 0.903, 4.475], [-6.386, 4.51, 4.466], [-1.278, 0.894, 4.467], [-1.279, 4.516, 4.476], [-5.112, -0.003, 4.465], [-3.83, 0.894, 4.475], [-1.274, 5.425, 5.714], [-6.391, 1.813, 5.712], [-3.826, 1.807, 5.711], [-5.106, 2.697, 5.739], [0.008, 6.31, 5.743], [-2.55, 2.699, 5.735], [-6.387, 5.406, 5.725], [-1.275, 1.787, 5.732], [-0.006, 2.697, 5.748], [-3.836, 5.411, 5.736], [-2.561, 6.31, 5.757], [-5.114, 6.315, 5.75], [-5.106, 3.622, 6.981], [-2.556, 3.596, 7.006], [0.005, -0.015, 7.018], [-2.548, -0.018, 7.027], [-3.831, 4.49, 7.029], [-6.388, 4.467, 7.022], [-1.276, 0.851, 7.029], [-0.001, 3.584, 7.038], [-5.115, -0.021, 7.031], [-1.27, 4.483, 7.055], [-6.389, 0.886, 7.058], [-3.835, 0.867, 7.066], [-1.247, 5.59, 8.06], [-6.414, 2.013, 8.063], [-3.834, 1.972, 8.085], [-6.367, 5.445, 8.22], [-2.566, 2.647, 8.256], [-5.121, 6.28, 8.28], [-1.286, 1.797, 8.288], [-7.646, 6.255, 8.3], [-3.864, 5.451, 8.305], [-0.018, 2.645, 8.316], [-5.117, 2.679, 8.34], [-2.524, 6.245, 8.367], [-5.135, 4.247, 9.895], [-1.9, 0.319, 9.984], [-6.059, 0.188, 10.345], [-2.122, 3.796, 10.377], [-3.07, 1.289, 11.762], [-6.714, 4.894, 11.772], [-4.838, 2.93, 11.874], [-0.889, 6.47, 11.888], [-3.889, 5.803, 12.711], [-0.081, 2.184, 12.721], [-6.741, 6.682, 13.784], [-2.942, 3.09, 13.767], [-4.977, 1.183, 13.814], [-1.113, 4.788, 13.806], [-2.001, 0.373, 14.813], [-5.829, 3.979, 14.818], [-4.84, 6.633, 15.843], [-1.018, 3.011, 15.823], [-6.8, 1.277, 15.827], [-2.963, 4.874, 15.826], [-3.933, 2.176, 16.835], [-0.083, 5.773, 16.806], [-6.806, 3.028, 17.904], [-2.926, 6.681, 17.875], [-4.902, 4.898, 17.871], [-1.066, 1.263, 17.893], [-1.967, 3.966, 18.824], [-5.857, 0.336, 18.851]]}, "structure_relaxed_in_r2scan": {"lattice_angstrom": [[0.0, 7.227, 0.0], [-7.665, 0.0, 0.0], [0.707, -1.714, 34.477]], "species": ["Ru", "Ru", "Ru", "Ru", "La", "La", "Ru", "Ru", "Ru", "Ru", "La", "La", "La", "La", "N", "N", "N", "N", "N", "N", "B", "B", "B", "B", "B", "B", "N", "N", "N", "N", "N", "N", "B", "B", "B", "B", "B", "B", "N", "N", "N", "N", "N", "N", "B", "B", "B", "B", "B", "B", "N", "N", "N", "N", "N", "N", "B", "B", "B", "B", "B", "B", "N", "N", "N", "N", "N", "N", "B", "B", "B", "B", "B", "B", "N", "N", "N", "N", "N", "N", "B", "B", "B", "B", "B", "B", "N", "N", "N", "N", "N", "N", "B", "B", "B", "B", "B", "B", "N", "N", "N", "N", "N", "N", "B", "B", "B", "B", "B", "B", "N", "N", "N", "N", "N", "N", "B", "B", "B", "B", "B", "B", "N", "N", "N", "N", "N", "N", "B", "B", "B", "B", "B", "B", "B", "B", "B", "B", "B", "N", "N", "N", "N", "N", "B", "N", "B", "B", "B", "N", "N", "N", "B", "B", "N", "B", "N", "N", "B", "B", "B", "B", "N", "N", "N", "B", "B", "N", "N", "N", "B", "B", "B", "B", "N", "N", "B", "N", "B", "N", "N", "N", "Ru", "Ru", "La", "La", "Ru", "Ru", "Ru", "Ru", "La", "La", "Ru", "Ru", "Ru", "Ru", "La", "La", "Ru", "Ru", "Ru", "Ru", "La", "La", "Ru", "Ru", "Ru", "Ru", "La", "La"], "cartesian_positions_angstrom": [[-5.759, 4.88, -14.448], [-3.868, 3.072, -14.464], [-1.836, 1.214, -14.412], [-7.632, 6.619, -14.37], [-4.634, 0.274, -13.45], [-1.068, 3.918, -13.362], [-5.943, 3.273, -12.452], [-7.253, 1.055, -12.464], [-3.797, 4.792, -12.4], [-1.884, 7.038, -12.179], [-6.498, 5.654, -10.887], [-3.914, 2.442, -10.806], [-0.154, 2.049, -10.284], [-2.739, 5.963, -10.29], [-6.395, 4.489, -8.331], [-3.84, 4.448, -8.335], [-3.828, 0.87, -8.325], [-1.284, 4.497, -8.304], [-6.405, 0.848, -8.325], [-1.263, 0.86, -8.248], [-7.68, 3.798, -8.119], [-5.123, 3.799, -8.106], [-2.543, 3.7, -8.234], [-5.104, 0.138, -8.198], [-2.551, 0.178, -8.094], [-7.668, 0.146, -8.072], [-7.667, 2.712, -7.027], [-5.11, 6.318, -7.055], [-5.118, 2.698, -7.053], [-2.564, 6.312, -7.027], [-2.552, 2.699, -7.044], [-7.666, 6.3, -7.026], [-6.385, 5.431, -7.053], [-3.826, 1.814, -7.065], [-1.286, 5.418, -7.052], [-6.397, 1.813, -7.054], [-3.84, 5.419, -7.061], [-1.28, 1.823, -7.029], [-6.385, 4.521, -5.746], [-3.835, 0.907, -5.748], [-6.39, 0.905, -5.75], [-1.282, 4.518, -5.744], [-3.836, 4.515, -5.756], [-1.279, 0.905, -5.732], [-2.56, 0.005, -5.726], [-5.111, 3.617, -5.736], [-5.109, 0.007, -5.749], [-7.667, 3.623, -5.731], [-2.557, 3.612, -5.752], [-7.668, 0.005, -5.725], [-2.56, 6.321, -4.468], [-7.666, 2.71, -4.469], [-2.555, 2.711, -4.472], [-7.666, 6.32, -4.469], [-5.108, 6.324, -4.477], [-5.112, 2.708, -4.473], [-3.832, 1.81, -4.471], [-3.834, 5.417, -4.473], [-1.282, 5.418, -4.469], [-6.385, 5.423, -4.468], [-6.389, 1.807, -4.47], [-1.28, 1.807, -4.464], [-1.278, 4.517, -3.194], [-1.278, 0.903, -3.194], [-6.387, 4.517, -3.194], [-6.387, 0.903, -3.194], [-3.832, 4.517, -3.194], [-3.832, 0.903, -3.194], [0.0, 0.0, -3.194], [0.0, 3.613, -3.194], [-5.11, 0.0, -3.194], [-5.11, 3.613, -3.194], [-2.555, 0.0, -3.194], [-2.555, 3.613, -3.194], [0.0, 6.323, -1.916], [0.0, 2.71, -1.916], [-5.11, 6.323, -1.916], [-5.11, 2.71, -1.916], [-2.555, 6.323, -1.916], [-2.555, 2.71, -1.916], [-6.387, 1.807, -1.916], [-6.387, 5.42, -1.916], [-3.832, 1.807, -1.916], [-3.832, 5.42, -1.916], [-1.278, 1.807, -1.916], [-1.278, 5.42, -1.916], [-6.387, 0.903, -0.639], [-6.387, 4.517, -0.639], [-3.832, 0.903, -0.639], [-3.832, 4.517, -0.639], [-1.278, 0.903, -0.639], [-1.278, 4.517, -0.639], [-5.11, 3.613, -0.639], [-5.11, 7.227, -0.639], [-2.555, 3.613, -0.639], [-2.555, 7.227, -0.639], [0.0, 3.613, -0.639], [0.0, 7.227, -0.639], [-5.11, 2.71, 0.639], [-5.11, 6.323, 0.639], [-2.555, 2.71, 0.639], [-2.555, 6.323, 0.639], [-7.665, 2.71, 0.639], [-7.665, 6.323, 0.639], [-3.832, 5.42, 0.639], [-3.832, 1.807, 0.639], [-1.278, 5.42, 0.639], [-1.278, 1.807, 0.639], [-6.387, 5.42, 0.639], [-6.387, 1.807, 0.639], [-3.832, 4.517, 1.916], [-3.832, 0.903, 1.916], [-1.278, 4.517, 1.916], [-1.278, 0.903, 1.916], [-6.387, 4.517, 1.916], [-6.387, 0.903, 1.916], [-2.555, 0.0, 1.916], [-2.555, 3.613, 1.916], [0.0, 0.0, 1.916], [0.0, 3.613, 1.916], [-5.11, 0.0, 1.916], [-5.11, 3.613, 1.916], [-2.555, 6.323, 3.194], [-2.555, 2.71, 3.194], [0.0, 6.323, 3.194], [0.0, 2.71, 3.194], [-5.11, 6.323, 3.194], [-5.11, 2.71, 3.194], [-1.278, 1.807, 3.194], [-1.278, 5.42, 3.194], [-6.387, 1.807, 3.194], [-6.387, 5.42, 3.194], [-3.832, 1.807, 3.194], [-3.832, 5.42, 3.194], [-5.108, 3.62, 4.463], [-0.002, -0.0, 4.473], [-7.666, 3.612, 4.474], [-2.556, 3.612, 4.474], [-2.555, 0.002, 4.474], [-3.831, 4.52, 4.469], [-6.387, 0.903, 4.472], [-6.389, 4.517, 4.466], [-1.278, 0.902, 4.469], [-1.278, 4.518, 4.472], [-5.11, -0.005, 4.48], [-3.834, 0.902, 4.474], [-1.276, 5.432, 5.729], [-6.391, 1.819, 5.727], [-3.83, 1.814, 5.735], [-5.108, 2.712, 5.733], [0.002, 6.327, 5.742], [-2.555, 2.711, 5.744], [-6.391, 5.419, 5.746], [-1.278, 1.8, 5.758], [-0.005, 2.71, 5.746], [-3.834, 5.425, 5.756], [-2.558, 6.324, 5.749], [-5.114, 6.327, 5.754], [-5.103, 3.647, 7.013], [-2.564, 3.624, 7.046], [-0.005, 0.007, 7.058], [-2.55, 0.003, 7.052], [-3.83, 4.522, 7.027], [-6.39, 4.496, 7.014], [-1.282, 0.878, 7.029], [-0.004, 3.61, 7.071], [-5.114, -0.006, 7.073], [-1.278, 4.513, 7.052], [-6.388, 0.906, 7.059], [-3.838, 0.889, 7.066], [-1.257, 5.628, 8.068], [-6.414, 2.052, 8.057], [-3.831, 1.985, 8.12], [-6.383, 5.454, 8.232], [-2.57, 2.682, 8.264], [-5.13, 6.294, 8.305], [-1.292, 1.81, 8.322], [-7.653, 6.28, 8.3], [-3.866, 5.466, 8.326], [-0.016, 2.662, 8.319], [-5.114, 2.714, 8.307], [-2.534, 6.284, 8.354], [-5.176, 4.404, 9.86], [-2.011, 0.423, 10.023], [-6.199, 0.174, 10.4], [-2.22, 3.815, 10.473], [-3.259, 1.425, 11.774], [-6.845, 4.991, 11.886], [-5.063, 3.057, 11.85], [-1.062, 6.516, 11.908], [-4.013, 5.903, 12.745], [-0.24, 2.209, 12.78], [-6.886, 6.831, 13.829], [-3.096, 3.187, 13.842], [-5.109, 1.278, 13.868], [-1.322, 4.857, 13.842], [-2.151, 0.456, 14.907], [-6.002, 4.077, 14.915], [-4.956, 6.748, 15.884], [-1.142, 3.103, 15.888], [-6.997, 1.373, 15.905], [-3.155, 5.012, 15.905], [-4.06, 2.279, 16.945], [-0.23, 5.862, 16.937], [-6.996, 3.133, 18.058], [-3.079, 6.75, 18.033], [-4.99, 4.986, 18.01], [-1.172, 1.374, 18.055], [-2.115, 4.061, 18.992], [-5.965, 0.431, 18.968]]}}], "notes_on_the_results": {"notes": ["the relaxation of cells 1 and 2 stopped before it had settled, so those values aren't a fully relaxed interface's", "the search could add or remove atoms at the chemical potentials given, as if from a reservoir, and the interface energy includes what that gained; had the two crystals been their only source, with pure elements left over, the same cells would give 2.94 J/m², or less if those elements reacted in turn", "the learned potential has this contact's own cell up to 5% from r²SCAN's, so its choice of cells, and the strain energy that the interface energy rests on, are less sure"]}, "run_times": ["structure search with the learned potential PET-MAD, 3 runs (146 to 217 atoms): 1,029 to 1,509 s each on 16 vCPUs (AMD EPYC).", "r²SCAN relaxation in our DFT code, 2 runs (210 to 217 atoms): 646 to 1,235 s each on 16 vCPUs (AMD EPYC).", "r²SCAN single point in our DFT code (217 atoms): 1,555 s on 16 vCPUs (AMD EPYC).", "r²SCAN single point in our DFT code (210 atoms): 170 s on 16 vCPUs (AMD EPYC)."]}